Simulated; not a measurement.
{"formula": "Ca5Bi3F", "space_group": "I4/mcm", "property": "point defect", "of": {"defect": "O on Bi's site", "site": ["Bi", "8h", 0.3429, 0.8429, 0]}, "method": {"name": "HSE06 supercell at one k-point, with the atoms held where r²SCAN+rVV10 left them after a search in PBEsol, and corrected for its size", "program": "VASP 6.6.1, with our DFT code for the band gap and the permittivities, our DFT code for the step to the valence-band top, and pydefect 0.10.1 for the correction", "known_error": "Twenty donors' levels were 0.13 eV from measured ones on average, but the eight deeper than 0.1 eV were 0.3 off and the worst 1.2. Any check of this hybrid's levels against measurement, here or in the notes, used r²SCAN's step from the supercell's highest filled level to the valence-band top. None was repeated with the hybrid's own step, which is used here. That step is calculated in our DFT code, and is taken to be the same in VASP."}, "notes": ["Charges from +1 to −1 were calculated, in a supercell of 72 atoms whose images lie 12.2 Å apart. There, at one mean-value k-point, away from Γ, VASP relaxed 13 defect structures with PBEsol, and then, with r²SCAN+rVV10, the best at each charge that the defect held. A relaxation stops, often at its first step in the second functional, once it is predicted to gain under 4 meV more in the first or 8 meV in the second, and that gain is counted. One that runs out of steps may have up to 50 meV left. The size correction (after Kumagai and Oba) uses a static permittivity of 18 to 25 by axis, from our DFT code's perturbation theory with r²SCAN. That functional gives this crystal a direct gap of only 0.48 eV, so the permittivity is a rough one, from a coarse k-mesh that avoids the points of high symmetry. Of two sites it is on the one that is lowest at a charge of +1, by 0.97 eV in PBEsol. Its other charges were started only there, and on another site its levels may differ.", "The remaining notes are on the crystal's structure and ground state.", "Without spin–orbit coupling, the gap in r²SCAN+rVV10 of a compound of Pb, Bi or Po can be far wider than the real one, as it is in PbTe and Bi₂Te₃.", "With spin–orbit coupling a gap in r²SCAN+rVV10 is usually too narrow, so it needn't be nearer the real one than the gap without."], "caution": "Some of these results are doubtful; see the notes after them.", "values": {"host_band_gap_eV": 0.42, "stable_charges": [1, 0, -1], "transition_levels": [{"charges": "+1/0", "above_valence_band_eV": 0.14, "below_conduction_band_eV": 0.28}, {"charges": "0/-1", "above_valence_band_eV": 0.42, "below_conduction_band_eV": 0.0}]}, "structure": {"cell": {"a": 8.601, "c": 13.937}, "sites": [["Ca", "4c", 0, 0, 0], ["Ca", "16l", 0.1466, 0.6466, 0.1421], ["Bi", "4a", 0, 0, 0.25], ["Bi", "8h", 0.3429, 0.8429, 0], ["F", "4b", 0, 0.5, 0.25]], "relaxed_in": "r²SCAN+rVV10", "starting_structure": "a guess, made by putting other elements into another crystal's structure, and relaxing or resizing it with learned potentials"}, "ground_state": {"method": "r²SCAN+rVV10", "program": "our DFT code", "energy_above_hull_meV_per_atom": 0, "magnetic_order": "none"}, "notes_on_the_results": {"notes": ["VASP then ran HSE06 on three of the defect's structures and on the perfect cell, with the atoms held. Those are the states that were stable in r²SCAN or might become so, and the hybrid hasn't tested any other charge. The valence-band top is the perfect cell's highest level, moved by HSE06's own step from its k-point to the true top, and the gap of 0.4 eV is HSE06's by our DFT code. Spin–orbit coupling is left out, and may narrow that gap by up to about 1 eV. The step from the perfect cell's highest filled level to the valence-band top is 0.38 eV, by two HSE06 runs in our DFT code on r²SCAN+rVV10's structures: the perfect supercell at its one k-point, and the crystal's own cell on a k-mesh. Having only one k-point shifts that level, usually downwards through the exact exchange, and counting the step from it cancels that error.", "As the Fermi level rises through the gap, the defect's charge goes from +1 to 0, then −1. (+1/0) lies 0.14 eV above the valence-band top and 0.28 eV below the conduction-band bottom. (0/−1) lies 0.42 eV above the valence-band top and 0.00 eV below the conduction-band bottom.", "Counting from the valence-band top, the study from r²SCAN+rVV10's energies, in the same gap, has (+1/0) at 0.05 eV.", "At a charge of +1, it has 3 Ca at 2.16 to 2.21 Å, where Bi had 8 Ca at 3.10 to 3.28 Å (of which 5 Ca are now 3.72 to 4.56 Å away), and lies 1.3 Å off the site. At a charge of 0, with one unpaired electron and 56% of the atoms' spin on five Ca, one O and one Bi, it has 4 Ca at 2.16 to 2.31 Å and 1 F at 2.53 Å, where Bi had 8 Ca at 3.10 to 3.28 Å (of which 5 Ca are now 4.21 to 5.25 Å away), and lies 2.4 Å off the site. At a charge of −1, it has 4 Ca at 2.14 to 2.26 Å and 1 F at 2.52 Å, where Bi had 8 Ca at 3.10 to 3.28 Å (of which 5 Ca are now 4.25 to 5.22 Å away), and lies 2.5 Å off the site.", "At a charge of 0 and −1 it has moved so far that it is really an interstitial beside a vacancy. Only the nearest neighbours are listed, so longer bonds may be left out.", "The level (0/−1) lies so near the conduction-band bottom that the charge −1 may not be stable."]}, "run_times": {"this_property": ["Our DFT code, r²SCAN single point, 2 runs (18 atoms): 12 s (16 k-points) and 19 s (75 k-points) on 4 vCPUs (AMD EPYC).", "Our DFT code, r²SCAN single point with band energies (18 atoms, 75 k-points, bands at 49 k-points): 19 s on 16 vCPUs (AMD EPYC).", "Our DFT code, r²SCAN single point with band energies (18 atoms, 75 k-points, bands at 3 k-points): 18 s on 4 vCPUs (AMD EPYC).", "Our DFT code, HSE06 single point with band energies (18 atoms, 32 k-points, bands at 1 k-point): 2.6 min on 16 vCPUs (AMD EPYC).", "Our DFT code, r²SCAN single point with band energies (18 atoms, 75 k-points, bands at 4 k-points): 16 s on 4 vCPUs (AMD EPYC).", "Our DFT code, r²SCAN DFPT permittivity and Born charges with their ground state (18 atoms, 16 k-points): 2.9 min on 16 vCPUs (AMD EPYC).", "Our DFT code, r²SCAN DFPT Γ-point phonons with their ground state (18 atoms, 16 k-points): 18 min on 16 vCPUs (AMD EPYC).", "pydefect, finite-size charge corrections, 14 runs: 2 to 3 s each on 4 vCPUs (AMD EPYC), summing to 33 s.", "Our DFT code, HSE06 single point of the perfect supercell for the step to the valence-band top (72 atoms, 1 k-point): 48 s on 16 vCPUs (Intel Xeon).", "Our DFT code, HSE06 single point with band edges for the step to the valence-band top (18 atoms, 64 k-points): 2.1 min on 16 vCPUs (Intel Xeon).", "Its runs, timed or not, include those on the perfect crystal, and the semilocal search for the defect's structures."]}}